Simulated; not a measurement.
{"film": "amorphous InGaZnO₄ of low density (4.75 g/cm³)", "defect": "an oxygen vacancy", "method": "Plane-wave PAW DFT in VASP 6.6.1, with the potentials In_d, Ga_d_GW, Zn, O and H, at 450 eV, in a periodic amorphous cell of about 72 metal atoms, made self-consistent at the one k-point (¼, ¼, ¼). Each run begins with a rough one in PBEsol, which in a charged cell gives a BRMIX warning, as it starts from neutral atoms. Every run is a single point at a structure that r²SCAN relaxed in our DFT code, in a cell that a learned potential had quenched. A defect's structure is a minimum from a search about one site. It needn't be the lowest there, nor its charge the stable one. The cell has one defect for about 100 O, and a uniform background cancels any charge. Its O are matched to the perfect film's by the least movement, which also names any vacant site, and a distance from the defect is from the nearest of that site and its H. r²SCAN and LAK are meta-GGAs, and HSE06 is a screened hybrid. A quadrupole coupling, as NMR sees it, is C_Q = eQV_zz/h, where V_zz is the largest principal value in size of the electric field gradient at the nucleus, with the atoms at rest and no spin. η is that tensor's asymmetry, from 0 to 1, and near 1 the sign of C_Q means little. Q is 2.85783 for ²H, −25.58 for ¹⁷O, 772 for ¹¹⁵In, 107 for ⁷¹Ga and 122 for ⁶⁷Zn, in mb (Pyykkö, Mol. Phys. 116, 1328, 2018), the last good to 8%. The cores are frozen, so their polarisation is left out. The atoms described are any H, any hydroxyl's O, the nearest metal to any H on metal and, where electrons are trapped, the nearby metal or pair of metals whose spheres gain most s electrons in r²SCAN. Beside an H, those must also match the metals that hold the electrons in our DFT code. If that leaves no O or no metal, the most changed one is added, which is that within 4 Å whose 1s level the defect moves most, up or down. In, Ga and Zn count as bonded to O within 2.65, 2.35 and 2.5 Å, and to H within 2.45, 2.2 and 2.25, and H to O within 1.3.", "film's_making": "The film is modelled by 8 cubic, periodic and stoichiometric cells of 168 atoms, with no surface and no hydrogen of their own. A learned potential cooled each from a melt, at 10 K/ps from 1,900 to 700 K, in a swollen box that it then released, which left it less dense, with wider voids. r²SCAN relaxed the cells to zero pressure, though a cube keeps a shear stress of about 1 GPa, and aged them: it put a vacancy (neutral, and +2) or a proton at each O, or a hydride beside each metal atom, relaxed, undid that and relaxed again, and kept any form that was over 0.04 eV lower with no O–O or metal–metal bond. A wider search can still find lower ones. A sputtered or ALD film isn't made so, and its structure may differ.", "known_errors": "Against PySCF's r²SCAN with all electrons in 11 small molecules, the gradients at In, Ga and Zn were on average 10 to 12% too small with the usual potentials, and 2 to 4% with semicore ones, which free the next s and p shells. With either they were about 4% too small at O, and 3% too large at H. In four cells of amorphous InGaZnO₄, semicore potentials raised In's by 10%, Ga's by 9% and Zn's by 4%. No value here is corrected for that. In five defects' cells with the usual potentials, a cutoff of 600 eV or four k-points moved an element's in r²SCAN by under 1% on average. No larger cell was tried, and no second code has repeated a film.", "lab_check": "Against seven measured couplings of Zn, Ga and O in crystalline oxides and hydroxides, r²SCAN's median miss was 20%, which misses our bar of 15%, LAK's 20% and HSE06's 18%. r²SCAN's were 20 to 26% too small at three Ga, 43% at the one Zn, and up to 17% too large at three O. With semicore potentials, which we tried afterwards, its median miss was 18%. We found none at In or H, or in a film.", "series": "Quadrupole couplings: oxygen vacancies in amorphous InGaZnO₄ of low density (4.75 g/cm³)", "cell": {"name": "cell 7, site 149", "atoms_with_no_defect": "In24 Ga24 Zn24 O96", "side_Å": 13.74, "film's_density_g/cm³": 4.75}, "charge": "+2", "metals_about_the_vacant_site_in_the_perfect_film": "InGaZn", "atoms_within_4_Å_of_the_defect_or_described_below,_by_their_numbers_in_this_cell,_xyz_in_Å": "the vacant site: 0.00 0.00 0.00; Zn 57: -0.46 -0.70 2.12; O 88: 1.70 1.91 0.17; O 121: -0.02 1.04 2.50; O 155: 0.38 -0.40 -3.24; Ga 28: 0.72 3.17 -0.58; In 15: 0.57 -2.25 -2.34; O 117: -2.35 -1.17 2.06; O 160: 0.25 -2.40 2.61; O 128: 0.22 -3.48 -0.69; In 19: 1.82 2.07 2.30; O 104: -1.66 -2.01 -2.65; O 98: 0.19 3.03 -2.32; O 142: -0.91 3.75 0.01", "nuclei": [{"nucleus": "¹⁷O of atom 98", "is": "the most changed O within 4 Å", "neighbours_(and_how_many_O_each_metal_has)": "Ga at 1.82 Å (4 O), Zn at 1.95 Å (4 O), In at 2.02 Å (6 O), In at 2.61 Å (6 O)", "from_the_defect_Å": 3.82, "in_the_perfect_film": "Ga at 1.84 Å (4 O), Zn at 1.91 Å (4 O), In at 2.00 Å (5 O)", "moved_from_there_Å": 0.74, "in_the_perfect_film_in_r²SCAN": {"C_Q_MHz": 5.07, "η": 0.67}, "C_Q_MHz": {"r²SCAN": 3.88, "LAK": 3.65, "HSE06": 4.03}, "η": {"r²SCAN": 0.94, "LAK": 0.88, "HSE06": 0.98}}, {"nucleus": "⁶⁷Zn of atom 57", "is": "the most changed metal within 4 Å", "neighbours": "O at 1.84, 1.90 and 1.95 Å; nearest metal In at 2.89 Å", "from_the_defect_Å": 2.28, "in_the_perfect_film": "O at 1.92, 1.96, 1.99 and 2.04 Å; nearest metal In at 3.04 Å", "moved_from_there_Å": 0.33, "in_the_perfect_film_in_r²SCAN": {"C_Q_MHz": -15.7, "η": 0.82}, "C_Q_MHz": {"r²SCAN": 52.4, "LAK": 53.1, "HSE06": 52.9}, "η": {"r²SCAN": 0.44, "LAK": 0.42, "HSE06": 0.49}}], "other_atoms_within_4_Å": {"columns": "the atom (and its neighbours), its distance from the defect in Å, C_Q in MHz in the perfect film in r²SCAN, the same here in r²SCAN, LAK and HSE06, and η here in r²SCAN", "rows": ["O 88 (InGaZn, was InGaZn2) 2.56 -3.24 -3.45 -3.23 -3.59 0.67", "O 121 (InGaZn) 2.71 5.14 4.98 4.62 5.16 0.13", "O 155 (In3Ga) 3.29 -3.37 -4.07 -3.77 -4.26 0.28", "Ga 28 (4 O) 3.30 9.3 33.1 33.4 34.5 0.94", "In 15 (5 O, was 4 O) 3.30 364 -298 -294 -318 0.62", "O 117 (In3Zn) 3.34 2.61 2.79 2.46 2.96 0.78", "O 160 (In2Zn2) 3.55 -1.39 -1.38 -1.18 -1.57 0.64", "O 128 (InZn3) 3.56 -2.95 -3.89 -3.57 -4.13 0.36", "In 19 (5 O) 3.58 134 127 126 134 0.70", "O 104 (InGa2) 3.72 4.35 5.39 4.98 5.64 0.33", "O 142 (InGaZn) 3.86 -4.69 -6.21 -5.76 -6.48 0.36"]}, "run_times": ["r²SCAN ground state, with core levels and field gradients, in VASP, 2 runs (167 to 168 atoms): 698 to 931 s each on 16 vCPUs (AMD EPYC, Intel Xeon).", "LAK ground state, with core levels and field gradients, in VASP (167 atoms): 1,181 s on 16 vCPUs (AMD EPYC).", "HSE06 ground state, with core levels and field gradients, in VASP (167 atoms): 7,341 s on 16 vCPUs (Intel Xeon)."]}